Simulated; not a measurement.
{"formula": "C14H15BrClN3O3", "space_group": "P-1", "property": "relaxed structure and formation energy", "method": {"name": "r²SCAN+rVV10", "program": "dft", "known_error": "On molecular and organic crystals with hydrogen in our tests, none with a Hubbard U, it put 14 formation energies 0.1 eV per atom below their measured enthalpies, and made volumes 5% too small, on average. Its competing phases and elements may have used any of our builds. Put on one zero, their energies agreed within 0.13 meV per atom in nine of ten, but about one magnetic run in fifty ended in another state."}, "notes": ["The hull is built from a list of measured and predicted phases of these elements, in the same method. Most of those were relaxed by a learned potential and then loosely by DFT, which in a few left the potential's cell as it was.", "The formation energy leaves out zero-point energy, which matters with so much hydrogen.", "The cohesive energy is relative to free atoms, and not to free molecules.", "An organic compound can lie far above the hull and still keep, since its bonds change only over high barriers.", "The groups are judged by their atoms' distances, and leave out bonds to metals.", "A label such as C1 counts that element's sites, in the structure's order.", "The formation energy is relative to graphite, H₂ molecules, O₂ molecules, N₂ molecules, solid Br₂ and Cl₂ molecules.", "Our list of phases has no other structure of this formula, so none was compared."], "caution": "Some of these results are doubtful; see the notes after them.", "values": {"formation_energy_eV_per_atom": -0.183, "energy_above_hull_meV_per_atom": 312, "cohesive_energy_eV_per_atom": 4.74, "band_gap_eV": 1.16, "gap_is_direct": false, "least_direct_gap_eV": 1.2, "density_g_per_cm3": 1.77, "volume_Å3_per_atom": 9.86, "magnetic_order": "none", "covalent_groups_of_non_metals_per_formula_unit": {"C14H15BrClN3O3": 1}, "dimensions_of_bonding": 0, "is_polar": false, "nearest_neighbours_Å": {"H–O": 1.04, "C–H": 1.08, "C–O": 1.22, "C–N": 1.31, "C–C": 1.35, "C–Cl": 1.72, "C–Br": 1.9}, "neighbours": {"C1, C3 and C12": "1 H at 1.08 to 1.09 Å and 2 C at 1.35 to 1.46 Å (C–C–C 120 to 128°)", "C2": "1 H at 1.08 Å, 1 N at 1.35 Å and 1 C at 1.36 Å (N–C–C 119°)", "C4": "2 C at 1.37 and 1.42 Å (120° apart) and 1 Cl at 1.72 Å", "C5": "1 H at 1.10 Å, 2 N at 1.47 and 1.48 Å and 1 C at 1.53 Å", "C6": "2 N at 1.31 and 1.38 Å and 1 C at 1.42 Å", "C7, C10 and C11": "2 H at 1.09 to 1.10 Å (107° apart) and 2 C at 1.52 to 1.53 Å (C–C–C 111 to 113°)", "C8": "2 O at 1.22 and 1.31 Å (122° apart) and 1 C at 1.50 Å", "C9": "2 C at 1.35 and 1.50 Å (132° apart) and 1 Br at 1.90 Å", "C13": "1 O at 1.26 Å, 1 N at 1.34 Å and 1 C at 1.46 Å", "C14": "3 H at 1.09 Å and 1 C at 1.52 Å", "H1, H2, H3, H4, H5, H6, H7, H8, H9, H11, H12, H13, H14 and H15": "1 C at 1.08 to 1.10 Å", "H10": "1 O at 1.04 Å, facing 1 O at 1.43 Å (O–H···O 176°)", "O1 and O3": "1 C at 1.22 to 1.26 Å", "O2": "1 H at 1.04 Å and 1 C at 1.31 Å", "N1": "3 C (1 at 1.35, 1 at 1.38 and 1 at 1.47 Å)", "N2": "2 C at 1.34 and 1.48 Å and 1 N at 1.39 Å", "N3": "1 C at 1.31 Å and 1 N at 1.39 Å (C–N–N 104°)", "Br": "1 C at 1.90 Å", "Cl": "1 C at 1.72 Å"}, "lowest_mixture_of_other_formulas": [{"formula": "C", "share_of_atoms": 0.365}, {"formula": "(NH4)2CO3·H2O", "space_group": "Pnma", "share_of_atoms": 0.23, "formation_energy_eV_per_atom": -0.855, "structure_is_from": "OQMD"}, {"formula": "NH4Br", "space_group": "P-43m", "share_of_atoms": 0.162, "formation_energy_eV_per_atom": -0.6, "structure_is_from": "the Materials Project"}, {"formula": "NH4Cl", "space_group": "P-43m", "share_of_atoms": 0.162, "formation_energy_eV_per_atom": -0.706, "structure_is_from": "the Materials Project"}, {"formula": "H2O", "space_group": "R-3", "share_of_atoms": 0.081, "formation_energy_eV_per_atom": -1.067, "structure_is_from": "the Materials Project"}], "energy_above_that_mixture_meV_per_atom": 312}, "structure": {"cell": {"a": 8.746, "b": 9.828, "c": 10.236, "alpha": 115.74, "beta": 99.17, "gamma": 104.53}, "sites": [["C", "2i", 0.0138, 0.0826, 0.2401], ["C", "2i", 0.0586, 0.2845, 0.1635], ["C", "2i", 0.1137, 0.2305, 0.2575], ["C", "2i", 0.1365, 0.0069, 0.8706], ["C", "2i", 0.1773, 0.7584, 0.0445], ["C", "2i", 0.1956, 0.9492, 0.9663], ["C", "2i", 0.2109, 0.6041, 0.9547], ["C", "2i", 0.2182, 0.936, 0.4749], ["C", "2i", 0.2822, 0.8565, 0.5565], ["C", "2i", 0.3078, 0.6152, 0.8464], ["C", "2i", 0.362, 0.4713, 0.7724], ["C", "2i", 0.4195, 0.9106, 0.6727], ["C", "2i", 0.4453, 0.9328, 0.2491], ["C", "2i", 0.4679, 0.4945, 0.674], ["H", "2i", 0.0562, 0.0372, 0.313], ["H", "2i", 0.1281, 0.3955, 0.1687], ["H", "2i", 0.0909, 0.5035, 0.8913], ["H", "2i", 0.1096, 0.7492, 0.1234], ["H", "2i", 0.2333, 0.2996, 0.344], ["H", "2i", 0.2316, 0.6239, 0.7564], ["H", "2i", 0.2532, 0.3593, 0.7048], ["H", "2i", 0.2783, 0.5811, 0.0377], ["H", "2i", 0.3981, 0.5054, 0.5827], ["H", "2i", 0.4223, 0.1278, 0.5996], ["H", "2i", 0.4178, 0.7267, 0.9079], ["H", "2i", 0.4363, 0.8295, 0.7143], ["H", "2i", 0.4342, 0.4584, 0.8617], ["H", "2i", 0.424, 0.3935, 0.2568], ["H", "2i", 0.5114, 0.3943, 0.622], ["O", "2i", 0.0857, 0.8635, 0.3739], ["O", "2i", 0.3098, 0.0845, 0.5161], ["O", "2i", 0.4274, 0.8247, 0.2867], ["N", "2i", 0.0915, 0.8045, 0.9441], ["N", "2i", 0.3284, 0.9072, 0.1298], ["N", "2i", 0.3371, 0.0138, 0.074], ["Br", "2i", 0.1376, 0.64, 0.4756], ["Cl", "2i", 0.2597, 0.1893, 0.8975]], "relaxed_in": "r²SCAN+rVV10", "before_relaxation": {"source": "a measured one from the Crystallography Open Database", "space_group": "P-1", "cell": {"a": 8.986, "b": 9.873, "c": 10.39, "alpha": 115.31, "beta": 100.34, "gamma": 104.65}, "sites": [["C", "2i", 0.0106, 0.0811, 0.2275], ["C", "2i", 0.0504, 0.2866, 0.1574], ["C", "2i", 0.1082, 0.2306, 0.2462], ["C", "2i", 0.1396, 0.0057, 0.8791], ["C", "2i", 0.1881, 0.7528, 0.0447], ["C", "2i", 0.2017, 0.9466, 0.9723], ["C", "2i", 0.22, 0.6005, 0.9535], ["C", "2i", 0.2198, 0.9333, 0.4655], ["C", "2i", 0.2789, 0.8585, 0.5552], ["C", "2i", 0.3092, 0.6138, 0.8447], ["C", "2i", 0.3616, 0.4717, 0.7703], ["C", "2i", 0.4116, 0.9141, 0.6728], ["C", "2i", 0.4518, 0.9286, 0.249], ["C", "2i", 0.4589, 0.4939, 0.6701], ["H", "2i", 0.0506, 0.0416, 0.2898], ["H", "2i", 0.1147, 0.386, 0.1685], ["H", "2i", 0.1146, 0.5081, 0.8954], ["H", "2i", 0.1279, 0.7385, 0.113], ["H", "2i", 0.2132, 0.2909, 0.3205], ["H", "2i", 0.2369, 0.6203, 0.7653], ["H", "2i", 0.2639, 0.3712, 0.7089], ["H", "2i", 0.2855, 0.5781, 0.0239], ["H", "2i", 0.3903, 0.4982, 0.5883], ["H", "2i", 0.395, 0.12, 0.584], ["H", "2i", 0.4067, 0.7148, 0.9003], ["H", "2i", 0.4189, 0.8431, 0.7109], ["H", "2i", 0.429, 0.4609, 0.8493], ["H", "2i", 0.4457, 0.4054, 0.2699], ["H", "2i", 0.4945, 0.403, 0.6274], ["O", "2i", 0.0934, 0.8571, 0.3615], ["O", "2i", 0.311, 0.0804, 0.5053], ["O", "2i", 0.4358, 0.8219, 0.2877], ["N", "2i", 0.1008, 0.801, 0.948], ["N", "2i", 0.3369, 0.9016, 0.1306], ["N", "2i", 0.3429, 0.0121, 0.0772], ["Br", "2i", 0.1329, 0.6454, 0.4794], ["Cl", "2i", 0.2613, 0.1874, 0.9054]]}}, "measured": ["Measured at 101 K: a = 8.986 Å, b = 9.873 Å, c = 10.390 Å, α = 115.31°, β = 100.34° and γ = 104.65° (Martinez-Ariza et al., The Journal of organic chemistry, 2014; COD 4029458). The relaxed volume is 4.1% smaller. In the measured cell, the relaxed fractional coordinates put every atom but H within 0.16 Å of its measured place, and every H within 0.27 Å. A measured place of H is often rough, above all where it was found with X-rays, which hardly see H and put it too near the atom that it is bonded to."], "notes_on_the_results": {"notes": ["DFT reaches this structure both by itself and after a learned potential has taken the relaxation's first steps. No distortion of lower symmetry was looked for, except any that an order of spins or orbitals brings, so the crystal may be unstable against one.", "The strongest bonds, judged by their lengths, form separate C₁₄H₁₅O₃N₃BrCl groups, and the shortest contact between those is H–O at 2.11 Å. Between atoms other than H it is C–O at 2.92 Å.", "No moments survive from a start with parallel spins.", "The band gap is indirect, from the zone-boundary point k = (0.5, −0.5, 0.5) to the zone-boundary point k = (0.5, 0, 0). The least direct gap lies at the zone-boundary point k = (0, 0.5, 0). Here k is in the reciprocal axes of the conventional cell.", "In our tests on crystals of molecules, so narrow a gap in r²SCAN+rVV10 was typically 25 to 40% narrower than HSE06's, which may itself be too narrow."]}, "run_times": {"relaxation_and_ground_state": ["The learned potential PET-MAD, first guess at the structure, which DFT may not use (74 atoms): 44 s on 4 vCPUs (Intel Xeon).", "r²SCAN+rVV10 single point, 2 runs (74 atoms, 18 k-points, spin-polarised): 17 to 23 s each on 16 vCPUs (AMD EPYC).", "r²SCAN+rVV10 relaxation, 4 runs (74 atoms): from 14 s (18 k-points, 2 steps) to 55 s (18 k-points, 20 steps) on 16 vCPUs (AMD EPYC), summing to 2.2 min.", "r²SCAN+rVV10 single point with band energies, 2 runs (74 atoms, 18 k-points): 24 s (bands at 52 k-points) and 46 s (bands at 70 k-points) on 16 vCPUs.", "Together these used 67 vCPU-minutes."]}}